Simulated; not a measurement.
{"formula": "Sc4Hf3NbN8", "space_group": "R-3m", "property": "optical response and colour of a metal", "method": {"name": "r²SCAN", "program": "dft", "known_error": "In our tests on 21 metals, its reflectance near 633 nm missed the measured one by 4 percentage points in the median, but by 19 to 28 in copper, TiN and AuAl₂, and in an earlier test by 38 in VN."}, "notes": ["The spectrum is that of independent particles, without local fields or spin–orbit coupling. The free electrons' damping isn't calculated, but taken as 0.1 eV. The transitions between bands are smeared by 0.1 eV, and their lifetimes, which would smooth peaks and dips, are left out.", "A reflectance is a flat surface's at normal incidence, and the colour is that of its mirror reflection in daylight. They and ε are means over polarisations. The film is free-standing and has that mean ε, and the sunlight is AM1.5G. The sphere is far smaller than the wavelength, and a value for a range is a mean over photon energy. The dip is the lowest clear local minimum from 390 to 750 nm, and its place is only rough.", "The lowest plasmon is taken as the first energy at which ε₁ rises through zero with an ε₂ under 2, or under 5 if that zero is sharp. The strongest peak of energy loss can lie far higher."], "structure": {"cell": {"a": 6.342, "c": 15.607}, "sites": [["Sc", "3a", 0, 0, 0], ["Sc", "9e", 0.5, 0, 0], ["Hf", "9d", 0.5, 0, 0.5], ["Nb", "3b", 0, 0, 0.5], ["N", "6c", 0, 0, 0.2483], ["N", "18h", 0.1658, 0.8342, 0.0842]], "relaxed_in": "r²SCAN", "starting_structure": "a calculated one from the Alexandria database"}, "values": {"unscreened_plasma_energy_of_free_electrons_eV": 5.33, "least_unscreened_plasma_energy_over_polarisations_eV": 5.04, "polarisation_of_plasmon_and_onset": "none, as they are those of the mean ε", "lowest_plasmon_eV": 2.59, "interband_onset_eV": null, "width_of_clear_window_above_plasmon_eV": 0.0, "reflectance_percent": {"450 nm": 10, "550 nm": 67, "633 nm": 82, "650 nm": 83}, "permittivity_at_633_nm": {"ε1": -7.4, "ε2": 2.5}, "dip_in_reflectance": {"wavelength_nm": 460, "reflectance_percent": 8}, "interband_ε2": {"0.5 eV": 26, "0.75 eV": 41, "1 eV": 31, "1.25 eV": 13, "1.5 eV": 6.4, "2 eV": 2.0, "3 eV": 2.3, "5 eV": 4.5}, "plasmonic_quality_−ε1/ε2_at_633_nm": 3.0, "colour_CIELAB": {"L*": 84, "a*": -3, "b*": 69, "C*": 69}, "sunlight_absorbed_by_an_opaque_piece_percent": 31, "daylight_through_a_10_nm_film_percent": 77, "width_of_hyperbolic_range_eV": 0.0, "absorption_of_a_small_sphere_in_water_um2_per_um3": {"400 to 700 nm": 45, "700 to 1350 nm": 3.5}, "mean_interband_ε2_from_800_to_2500_nm": 25}, "ground_state": {"method": "r²SCAN", "program": "dft", "energy_above_hull_meV_per_atom": 38, "magnetic_order": "none"}, "notes_on_the_results": {"notes": ["The free electrons' plasma energy is 5.33 eV (5.5 across c and 5.0 along c). With the transitions between bands, the lowest plasmon lies at 2.59 eV, where the mean ε₁ rises through zero and ε₂, with the free electrons' part, is 1.3. By axis, the lowest plasmons are: 2.58 eV across c and 2.60 eV along c.", "Up to 8 eV, the mean ε₂ of the transitions between bands has a local peak of 50 at 0.7 eV. It is already over 1 at 0.3 eV, the lowest energy that is looked at, so no onset is given. It is over 1 at the plasmon, so no clear window, in which it would stay under 1, opens there.", "At 633 nm, depending on the polarisation, it reflects 84% across c and 78% along c, a contrast of 5 points by the unrounded values.", "Between 0.5 and 5 eV, a small sphere of it in water absorbs with its most prominent peak at 2.25 eV, where its cross-section for each volume is 135 μm² per μm³ and ε is −3.4 + 1.6i. The sphere's plasmon needs ε₁ near −3.5 and a small ε₂."]}, "run_times": {"this_property": ["r²SCAN single point with independent-particle optics (16 atoms, 7×7×7 k-mesh, 189 bands, k·p interpolation between the k-points): 2.0 min on 4 vCPUs (AMD EPYC)."]}}